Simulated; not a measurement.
{"formula": "HfZrAs2Se2", "space_group": "Imm2", "property": "electric field gradients and quadrupole couplings", "method": {"name": "r²SCAN", "program": "dft", "known_error": "In our tests on 74 crystals, 83 quadrupole couplings of various elements lay typically 10% from the measured ones, and within 25% four times in five, though small ones can be far off."}, "notes": ["The gradients are for atoms at rest. Vzz is the tensor's principal value of largest size. A coupling is the size of eQVzz/h, for the isotope's tabulated quadrupole moment Q (Stone, IAEA, INDC(NDS)-0833, 2021). A site's number counts its element's sites in the structure's order.", "Spin–orbit coupling is left out, which can move the gradients at and beside Hf. In our tests it moved some heavy elements' by next to nothing, and Bi's in Bi₂Se₃ by over half."], "caution": "Some of these results are doubtful; see the notes after them.", "structure": {"cell": {"a": 3.672, "b": 5.219, "c": 12.787}, "sites": [["Hf", "2a", 0, 0, 0], ["Zr", "2a", 0, 0, 0.2633], ["As", "4d", 0, 0.2377, 0.631], ["Se", "2b", 0, 0.5, 0.3442], ["Se", "2b", 0, 0.5, 0.9222]], "relaxed_in": "r²SCAN", "starting_structure": "a calculated one from the Open Quantum Materials Database"}, "values": {"sites": {"Hf": {"Vzz_1e21_V_per_m2": -8.14, "asymmetry": 0.57, "isotope": "177Hf", "quadrupole_coupling_size_MHz": 663, "highest_NQR_line_MHz": 137}, "Zr": {"Vzz_1e21_V_per_m2": -3.14, "asymmetry": 0.43, "isotope": "91Zr", "quadrupole_coupling_size_MHz": 13.4, "highest_NQR_line_MHz": 3.88}, "As": {"Vzz_1e21_V_per_m2": 21.4, "asymmetry": 0.39, "Vzz_axis": "along b (towards a neighbouring As)", "isotope": "75As", "quadrupole_coupling_size_MHz": 161, "highest_NQR_line_MHz": 82.3}, "Se1": {"Vzz_1e21_V_per_m2": 2.04, "asymmetry": 0.91}, "Se2": {"Vzz_1e21_V_per_m2": -1.24, "asymmetry": 0.86}}}, "ground_state": {"method": "r²SCAN", "program": "dft", "energy_above_hull_meV_per_atom": 23, "magnetic_order": "none"}, "notes_on_the_results": {"notes": ["By Löwdin's projections, As's p orbital along the axis of Vzz holds 0.97 electrons, and the two across it 1.31 each on average. These counts move charge from anions to cations, so they compare only between sites with like neighbours, and to about 0.03 electron. In our tests such counts followed large changes of a gradient, but not always those of about 10%.", "At Hf, Zr, Se1 and Se2, a coarser mesh of k-points may change the gradient by up to a quarter, or by 0.04 × 10²¹ V/m² where it is small.", "Where the asymmetry is near 1, Vzz's sign and axis say little."]}, "run_times": {"this_property": ["r²SCAN single point with electric field gradients, 2 runs (6 atoms): 20 s (1,600 k-points) and 34 s (3,888 k-points) on 16 vCPUs (AMD EPYC).", "r²SCAN single point (6 atoms, 800 k-points): 56 s on 4 vCPUs (AMD EPYC).", "Together these used 18 vCPU-minutes."]}}